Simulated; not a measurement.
{"formula": "WFe3Ir4", "space_group": "C2/m", "property": "Bader charges", "method": {"name": "r²SCAN, with Bader's analysis of the density", "program": "our DFT code", "known_error": "In our tests on over 100 crystals, our DFT code's and VASP's mean charges of an element differed by 0.01 e in the median, and by about 0.3 e at most, in perchlorates, where our DFT code's match a calculation with all the electrons."}, "notes": ["Sites are numbered by element in the order of the structure's list, and are given only where an element's atoms differ by 0.05 e or more.", "A Bader charge is not an oxidation state: in a salt it's usually smaller, and in an alloy it also counts how the atoms share the space.", "Our own script averages the atoms' charges, and gives any maximum of the density on a bond between two like atoms of a non-metal or metalloid to those atoms.", "Electrons between the atoms, as in an electride, count as an atom's unless the density has a maximum there.", "The values leave out spin–orbit coupling.", "The remaining notes are on the crystal's structure and ground state.", "r²SCAN puts the magnetic metals Cr, Fe and Co too low in energy beside many of their compounds, so one that has been made can seem unstable, most of all where that element is among its competing phases.", "r²SCAN can give a metal moments that are too large, or that the real one lacks, and can choose the wrong order."], "structure": {"cell": {"a": 8.201, "b": 3.908, "c": 7.789, "beta": 118.42}, "sites": [["W", "2a", 0, 0, 0], ["Fe", "2c", 0, 0, 0.5], ["Fe", "4i", 0.4983, 0, 0.7494], ["Ir", "4i", 0.2486, 0, 0.8735], ["Ir", "4i", 0.2541, 0, 0.3769]], "relaxed_in": "r²SCAN", "starting_structure": "a calculated one from the Alexandria database"}, "values": {"mean_charges_e": {"W": 1.11, "Fe": 0.7, "Ir": -0.8}, "charges_of_unlike_sites_e": {"Fe1": 0.74, "Fe2": 0.68}, "mean_basin_volumes_Å3": {"W": 12.6, "Fe": 9.7, "Ir": 17.0}}, "ground_state": {"method": "r²SCAN", "program": "our DFT code", "energy_above_hull_meV_per_atom": 88, "magnetic_order": "ferrimagnetic"}, "run_times": {"this_property": ["Our DFT code, r²SCAN single point with Bader charges (8 atoms, 980 k-points, spin-polarised): 59 s on 16 vCPUs (AMD EPYC)."]}}